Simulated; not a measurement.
{"formula": "Zr2S3", "space_group": "C2/m", "property": "orbital make-up of the electronic states", "method": {"name": "r²SCAN, with Löwdin's projections of the states", "program": "our DFT code", "known_error": "In our tests on 61 crystals, our DFT code and VASP agreed within 0.05 eV on a centre and 1 point on a share nine times in ten, but another choice of orbitals often changes a share by 10 to 60% of itself, and typically moves a centre by 0.1 eV, or by 0.3 for an early metal's d and 0.7 for a metal's p."}, "notes": ["Our DFT code projects the states on free atoms' orbitals, made orthogonal by Löwdin's method, and our own script averages over energy, so counts and shares are approximate.", "A shell's centre is the mean energy of the middle 80% of its filled states, over all its element's atoms, and its marks are the means around their 10% and 90% points. Its count includes its share of the bonds, so a formally empty shell has one too.", "Energies are from the Fermi level, and states are counted down to −17 eV. A shell may have gaps between its marks, so its centre is a mean and needn't be a level. Weight in a distant band can pull a mark far out, and the centre too.", "Densities of states are of both spins, and are converged to about 5%, except beside narrow peaks and in dips. Those at the Fermi level are averaged over about 0.1 eV, so beside a steep edge they take in its tail.", "The rest of the states lies in shells that aren't named, such as most elements' outer s, or in no orbital, as between the atoms. Most metals' empty p shells aren't projected on, so their neighbours' counts and shares take in part of that weight."], "caution": "The crystal's structure or ground state is in some doubt; see the notes after the results.", "structure": {"cell": {"a": 6.296, "b": 10.891, "c": 6.34, "beta": 109.24}, "sites": [["Zr", "2a", 0, 0, 0], ["Zr", "2d", 0, 0.5, 0.5], ["Zr", "4g", 0, 0.3246, 0], ["S", "4i", 0.2506, 0, 0.7536], ["S", "8j", 0.2488, 0.3318, 0.7396]], "relaxed_in": "r²SCAN", "starting_structure": "a calculated one, made by putting other elements into a structure from the Materials Project or the Crystallography Open Database and relaxing it with the learned potential PET-OMat"}, "values": {"filled_shells": {"Zr 4d": {"electrons_per_atom": 2.9, "centre_eV": null, "lower_mark_eV": null, "upper_mark_eV": -0.3}, "S 3p": {"electrons_per_atom": 4.6, "centre_eV": -4.48, "lower_mark_eV": -6.0, "upper_mark_eV": -3.0}}, "states_at_the_fermi_level_per_eV_per_atom": 0.47, "mean_states_per_eV_per_atom_in_ranges_from_the_fermi_level": {"−1.5 to 0 eV": 0.26, "−0.3 to 0 eV": 0.47, "0 to 0.3 eV": 0.43, "0 to 1.5 eV": 0.5}, "shares_at_the_fermi_level_percent": {"Zr 4d": 80, "S 3p": 15, "the rest": 5}, "states_at_the_fermi_level_per_eV_per_atom_of_its_element": {"Zr 4d": 0.94, "S 3p": 0.11}}, "ground_state": {"method": "r²SCAN", "program": "our DFT code", "energy_above_hull_meV_per_atom": 0, "magnetic_order": "none"}, "notes_on_the_results": {"notes": ["Part of Zr 4d lies far down, among the s bands, which pull its lower mark down to −10.2 eV, and can pull its centre too, which comes out at −3.88 eV, so neither is given as a value.", "Within 1.5 eV of the Fermi level the density of states, per eV and atom and averaged over about 0.1 eV, is highest (0.79) at +1.05 eV. Within 1.5 eV of the Fermi level it is lowest (0.046) at the lower end of that range.", "The remaining notes are on the crystal's structure and ground state.", "Learned potentials relaxed some other structures of this formula and put them higher, and DFT didn't calculate them, so one may still be lower."]}, "run_times": {"this_property": ["Our DFT code, r²SCAN single point with density of states (10 atoms, 294 k-points, 1,859-point k-mesh for the density of states): 27 s on 16 vCPUs (AMD EPYC)."]}}